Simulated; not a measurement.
{"formula": "Ba4PoO6", "space_group": "R-3c", "property": "electric field gradients and quadrupole couplings", "method": {"name": "r²SCAN", "program": "dft", "known_error": "In our tests on 74 crystals, 83 quadrupole couplings of various elements lay typically 10% from the measured ones, and within 25% four times in five, though small ones can be far off."}, "notes": ["The gradients are for atoms at rest. Vzz is the tensor's principal value of largest size. A coupling is the size of eQVzz/h, for the isotope's tabulated quadrupole moment Q (Stone, IAEA, INDC(NDS)-0833, 2021). A site's number counts its element's sites in the structure's order.", "Spin–orbit coupling is left out, which can move the gradients at and beside Po. In our tests it moved some heavy elements' by next to nothing, and Bi's in Bi₂Se₃ by over half.", "We haven't compared a gradient at Po with measurement, so the known error doesn't cover it.", "The remaining notes are on the crystal's structure and ground state.", "Nearly all the compounds of Po from which the hull is built are copies of like elements' compounds, so a missing competing phase is likelier than usual.", "Without spin–orbit coupling, the gap in r²SCAN of a compound of Pb, Bi or Po can be far wider than the real one, as it is in PbTe and Bi₂Te₃.", "With spin–orbit coupling a gap in r²SCAN is usually too narrow, so it needn't be nearer the real one than the gap without."], "structure": {"cell": {"a": 10.622, "c": 13.024}, "sites": [["Ba", "6a", 0, 0, 0.25], ["Ba", "18e", 0.3581, 0, 0.25], ["Po", "6b", 0, 0, 0], ["O", "36f", 0.0274, 0.1867, 0.3972]], "relaxed_in": "r²SCAN", "starting_structure": "a guess, made by putting other elements into another crystal's structure, with its cell estimated from like compounds, by learned potentials and a fit to DFT's volumes"}, "values": {"sites": {"Ba1": {"Vzz_1e21_V_per_m2": -26.7, "asymmetry": 0.0, "isotope": "137Ba", "quadrupole_coupling_size_MHz": 153, "highest_NQR_line_MHz": 76.3}, "Ba2": {"Vzz_1e21_V_per_m2": -9.09, "asymmetry": 0.1, "isotope": "137Ba", "quadrupole_coupling_size_MHz": 51.9, "highest_NQR_line_MHz": 26.0}, "Po": {"Vzz_1e21_V_per_m2": -6.55, "asymmetry": 0.0}, "O": {"Vzz_1e21_V_per_m2": 4.86, "asymmetry": 0.37, "Vzz_axis": "towards a neighbouring Po", "isotope": "17O", "quadrupole_coupling_size_MHz": 3.01, "highest_NQR_line_MHz": 0.881}}}, "ground_state": {"method": "r²SCAN", "program": "dft", "energy_above_hull_meV_per_atom": 8, "magnetic_order": "none"}, "notes_on_the_results": {"notes": ["By Löwdin's projections, O's p orbital along the axis of Vzz holds 1.57 electrons, and the two across it 1.71 each on average. These counts move charge from anions to cations, so they compare only between sites with like neighbours, and to about 0.03 electron. In our tests an imbalance of under 0.2 electron followed the gradient poorly."]}, "run_times": {"this_property": ["r²SCAN single point with electric field gradients (22 atoms, 108 k-points): 45 s on 4 vCPUs (Intel Xeon).", "r²SCAN single point (22 atoms, 108 k-points): 66 s on 4 vCPUs (Intel Xeon).", "Together these used 7.4 vCPU-minutes."]}}